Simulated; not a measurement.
{"material": "A free film of tetragonal (P4₂/nmc) Hf0.5Zr0.5O2 with (101) faces, 6 layers of cations thick, at its crystal's own lattice, bare", "series": ["A free film of tetragonal (P4₂/nmc) Hf0.5Zr0.5O2 with (101) faces, at its crystal's own lattice, bare. What changes is the thickness.", "A free film of a compound in the phase tetragonal (P4₂/nmc) with (101) faces, 6 layers of cations thick, at its crystal's own lattice, bare. What changes is the compound.", "A free film of Hf0.5Zr0.5O2 with faces that come from the fluorite cube's {111}, 6 layers of cations thick, at its crystal's own lattice, bare. What changes is the phase and its face.", "A free film of tetragonal (P4₂/nmc) Hf0.5Zr0.5O2 with (101) faces, 6 layers of cations thick, at its crystal's own lattice, with both faces ended alike. What changes is the ending.", "A free film of tetragonal (P4₂/nmc) Hf0.5Zr0.5O2 with (101) faces, 6 layers of cations thick, at its crystal's own lattice, bare. What changes is the cell, in which a larger one allows more reconstructions."], "method": "Plane-wave PAW DFT in VASP 6.6.1, with static nuclei and a 600 eV cutoff, on a neutral periodic film of Hf12Zr12O48 with 14 Å of vacuum and a dipole correction. It was cut from the crystal's r²SCAN+rVV10 structure (indexed on a cell of 3.580, 3.580 and 5.181 Å at 90.0°, 90.0° and 90.0°), with a face of 7.159 × 7.243 Å at 60.4°. Hf and Zr fill alternate planes, which cross the film. Energies are on a 1×2 k-mesh that is shifted off Γ. Levels are on a 2×2 one with Γ, which can miss a band's edge, and so are HSE06's energies, as differences from r²SCAN+rVV10's. One-shot HSE06 is HSE06's energy and levels on r²SCAN+rVV10's orbitals, without self-consistency. There is no vibrational energy, substrate or electrode. The learned potential PET-MAD, with an electrostatic term of ours, relaxed 522 arrangements of a face on 1 cut between the layers of cations, with the inside held, and then 14 whole films. It also relaxed 3 starts made from the forms that like films take at another thickness or strain, in a smaller cell or in a like compound, or from its own with Hf and Zr exchanged. With steps from PET-MAD, r²SCAN+rVV10 relaxed 4 structures, and this is the lowest that keeps the phase. The others ended +0.00, +0.00 and +0.00 eV from it. No larger cell was searched, and no other phase unless this film or a like one fell into it. Every atom was free, with no symmetry. The other functionals' values are single points on that structure and on its crystal's. By our own marks, a film keeps its phase if at most a twentieth of its middle layers' bonds break, as few are new, and as vectors they lie within 0.3 Å of the crystal's on average, and keep 40% of the differences between their lengths. A bond that moves by over 1.2 Å counts as broken.", "known_errors": ["r²SCAN+rVV10's bare surface energies, as means over Wulff shapes, against 17 measured on oxides, nearly all by calorimetry on powders: 28% off on average (our mark is 25%), and 7 are too large in size; the changes between them are 79% off (mark 50%), and 37 of 49 go the right way. This missed our marks. The measurements disagree too: monoclinic ZrO2 has 3.45 J/m² by its heat of solution (Radha et al., 2009), and 1.93 by that of adsorbing water (Drazin and Castro, 2015).", "r²SCAN+rVV10's shifts of the outer atoms, against 18 from diffraction on TiO2, Al2O3, MgO and ZnO: 64% off on average (our mark is 40%), and 12 are too large in size; 16 of 18 have the right sign. This missed our marks.", "The crystals' ionisation energies in HSE06, one-shot or self-consistent, against 9 from photoemission on oxides and GaN: 7% off on average (our mark is 10%), and 3 are too large in size; the changes between them are 71% off (mark 50%), and 24 of 27 go the right way. This missed our marks.", "A search with twice the effort, from another seed, found a lower form, by over 0.02 J/m², in 0 of 40 bare films that keep their phase. The largest gain was 0.00 J/m², or 0% of their mean surface energy.", "The records give the forms so found, but a film with no such start may have missed as much.", "In PBEsol, Quantum ESPRESSO's energies for each area differ from VASP's by 1.1% on average, in 82 of our bare films.", "On average over the 306 of our bare Hf0.5Zr0.5O2 films that had both, one-shot HSE06 differs from self-consistent HSE06 by 0.2% in the energy for each area, +0.05 eV (+0.6%) in the ionisation energy and +0.13 eV (+2.4%) in the gap."], "thickness_at_the_crystal's_density_nm": 1.77, "r²SCAN+rVV10_phase": "Of the 96 bonds that its middle has as cut, it has broken 0, and it has made 0 new. As vectors they lie 0.03 Å from the crystal's, and have 93% of the differences between their lengths. The coordination there is 6.9. So it keeps its phase.", "energies": {"about": "The film's energy over that of its crystal, for the area of its two faces, so it's their mean.", "surface_energy_J_per_m2": {"r²SCAN+rVV10": 1.509, "r²SCAN": 1.277, "PBEsol": 1.217, "LDA": 1.443, "one-shot HSE06": 1.177, "spread_as_percent_of_the_main_value": 22}, "the_compound's_usual_phase": "monoclinic (P2₁/c)", "the_film's_energy_over_that_phase's_crystal_meV_per_cation": {"r²SCAN+rVV10": 448.7, "r²SCAN": 413.6, "PBEsol": 392.1, "LDA": 423.0, "one-shot HSE06": 401.8}, "its_own_crystal's_part_of_that_meV_per_cation": {"r²SCAN+rVV10": 94.9, "r²SCAN": 114.1, "PBEsol": 106.6, "LDA": 84.7, "one-shot HSE06": 125.9}}, "r²SCAN+rVV10_stress": {"about": "The film's stress beyond its crystal's, as the mean of its two faces. It's positive where a face would shrink, and x is along the cell's first axis.", "surface_stress_N_per_m": {"xx": 5.71, "yy": 4.86, "xy": -0.04}}, "levels_eV": {"the_top's_vacuum_over_the_bottom's": {"r²SCAN+rVV10": -0.02, "r²SCAN": -0.02, "PBEsol": -0.02, "LDA": -0.01}, "about_the_edges": "Against the vacuum beside each face. The film's own edges are its last filled and first empty levels, wherever in the film they lie. The crystal's edges are those of the bulk, placed by the mean potential at the middle layers' cations, so they leave out surface states and confinement.", "the_film's_own_edges": {"r²SCAN+rVV10": {"top": {"ionisation_energy": 7.13, "electron_affinity": 2.75}, "bottom": {"ionisation_energy": 7.14, "electron_affinity": 2.77}, "gap": 4.37}, "one-shot HSE06": {"top": {"ionisation_energy": 7.87, "electron_affinity": 2.24}, "bottom": {"ionisation_energy": 7.89, "electron_affinity": 2.26}, "gap": 5.63}}, "the_crystal's_edges": {"r²SCAN+rVV10": {"top": {"ionisation_energy": 7.61, "electron_affinity": 2.79}, "bottom": {"ionisation_energy": 7.63, "electron_affinity": 2.81}, "gap": 4.82}, "one-shot HSE06": {"top": {"ionisation_energy": 8.31, "electron_affinity": 2.28}, "bottom": {"ionisation_energy": 8.33, "electron_affinity": 2.3}, "gap": 6.03}}}, "r²SCAN+rVV10_structure": {"about": "Coordinations are Hoppe's effective ones, with their weighted bond lengths. An anion's charge is Bader's, with its hydrogens'. A face's anions are those down to 1.2 Å under its outer layer of cations.", "space_group_within_0.05_A": "Pm", "its_cut_leaves_two_like_faces": true, "the_crystal": {"coordination": 6.7, "bond_A": 2.15, "bader_charge_e": 2.68, "anions": ["8 O on 4 cations at 2.22 Å, -1.34 e"]}, "layers_of_cations_from_the_top": {"coordination": [6.1, 7.0, 6.9, 6.9, 7.0, 6.1], "bond_A": [2.158, 2.156, 2.155, 2.155, 2.155, 2.159], "bader_charge_e": [2.67, 2.69, 2.69, 2.69, 2.69, 2.67]}, "spacings_between_them_A": [2.888, 2.938, 2.939, 2.938, 2.893], "their_changes_from_the_crystal's_percent": [-1.9, -0.2, -0.2, -0.2, -1.8], "each_face's_anions_and_any_foreign_ones_inside": {"top": ["4 O on 3 cations at 2.23 Å, -1.34 e", "4 O on 4 cations at 2.20 Å, -1.33 e"], "bottom": ["4 O on 3 cations at 2.23 Å, -1.34 e", "4 O on 4 cations at 2.20 Å, -1.34 e"]}, "cell_A": [[7.159, 0.0, 0.0], [3.58, 6.297, 0.0], [0.0, 0.0, 30.3]], "fractional_positions": {"O": "0.6080 0.2864 0.7696; 0.1080 0.2864 0.7696; 0.1291 0.7424 0.7632; 0.6292 0.7424 0.7632; 0.2689 0.9623 0.7200; 0.7688 0.9624 0.7199; 0.3005 0.4008 0.7122; 0.8004 0.4008 0.7122; 0.9405 0.6204 0.6740; 0.4404 0.6204 0.6740; 0.9675 0.0654 0.6662; 0.4674 0.0654 0.6661; 0.6059 0.2889 0.6256; 0.1058 0.2890 0.6256; 0.6372 0.7268 0.6166; 0.1371 0.7268 0.6166; 0.2751 0.9509 0.5772; 0.7750 0.9509 0.5772; 0.3055 0.3900 0.5682; 0.8054 0.3901 0.5682; 0.9423 0.6168 0.5290; 0.4422 0.6169 0.5290; 0.9757 0.0500 0.5193; 0.4756 0.0500 0.5193; 0.6125 0.2765 0.4802; 0.1124 0.2765 0.4802; 0.6442 0.7134 0.4714; 0.1442 0.7135 0.4714; 0.7806 0.9406 0.4322; 0.2807 0.9406 0.4322; 0.3131 0.3754 0.4223; 0.8132 0.3754 0.4223; 0.4512 0.5993 0.3829; 0.9512 0.5993 0.3829; 0.9802 0.0417 0.3748; 0.4802 0.0418 0.3747; 0.1184 0.2656 0.3340; 0.6184 0.2657 0.3339; 0.6483 0.7053 0.3258; 0.1484 0.7054 0.3258; 0.7879 0.9260 0.2876; 0.2879 0.9260 0.2876; 0.3169 0.3688 0.2796; 0.8170 0.3689 0.2796; 0.4550 0.5926 0.2366; 0.9549 0.5926 0.2366; 0.9817 0.0378 0.2304; 0.4819 0.0378 0.2304", "Zr": "0.9567 0.5875 0.7429; 0.4567 0.5875 0.7429; 0.2896 0.9209 0.6463; 0.7896 0.9209 0.6463; 0.1257 0.2496 0.5488; 0.6257 0.2497 0.5488; 0.4633 0.5754 0.4518; 0.9633 0.5754 0.4518; 0.8006 0.9008 0.3555; 0.3006 0.9008 0.3555; 0.1395 0.2243 0.2604; 0.6395 0.2242 0.2604", "Hf": "0.4485 0.1023 0.7385; 0.9485 0.1023 0.7385; 0.2864 0.4278 0.6445; 0.7864 0.4278 0.6445; 0.1241 0.7532 0.5481; 0.6241 0.7532 0.5481; 0.9614 0.0791 0.4511; 0.4614 0.0791 0.4511; 0.2982 0.4062 0.3535; 0.7981 0.4063 0.3535; 0.1319 0.7385 0.2576; 0.6320 0.7385 0.2576"}}, "run_times": ["a crystal's r²SCAN+rVV10 relaxation in VASP, with steps from PET-MAD, 2 runs (12 atoms): 246 to 255 s each on 16 vCPUs (AMD EPYC).", "a search of the faces with the learned potential PET-MAD, 2 runs (72 atoms): 333 to 535 s each on 16 vCPUs (AMD EPYC).", "a film's r²SCAN+rVV10 relaxation in VASP, with steps from PET-MAD, 4 runs (72 atoms): 1,359 to 1,833 s each on 16 vCPUs (AMD EPYC).", "relaxations with the learned potential PET-MAD (72 atoms): 68 s on 8 vCPUs (AMD EPYC).", "a film's single points in VASP, in r²SCAN+rVV10, r²SCAN, PBEsol and the LDA, with Bader's charges by critic2 (72 atoms): 1,501 s on 16 vCPUs (AMD EPYC).", "a film's one-shot HSE06 single point in VASP, after one in r²SCAN+rVV10 (72 atoms): 916 s on 32 vCPUs (AMD EPYC).", "a crystal's single points in VASP, in r²SCAN+rVV10, r²SCAN, PBEsol and the LDA, with Bader's charges by critic2 (12 atoms): 261 s on 8 vCPUs (AMD EPYC).", "a crystal's one-shot HSE06 single point in VASP, after one in r²SCAN+rVV10, 3 runs (12 atoms): 203 to 313 s each on 8 vCPUs (AMD EPYC).", "a crystal's single points in VASP, in r²SCAN+rVV10, r²SCAN, PBEsol and the LDA, with Bader's charges by critic2, 2 runs (12 atoms): 192 to 322 s each on 16 vCPUs (AMD EPYC)."]}